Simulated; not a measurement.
{"formula": "RhSnRuO6", "space_group": "P4_2nm", "property": "band gap", "method": {"name": "HSE06, without phonons or spin–orbit coupling", "program": "dft", "known_error": "In our one test on a magnet of a 4d or 5d metal HSE06's gap was about 2 eV wider than the measured one, and in 44 magnetic insulators of 3d metals it missed by 0.7 eV on average."}, "notes": ["The least direct gap is taken within one spin.", "HSE06's band edges were sought on its k-mesh, at points where the ground state's bands lie at or near their edges, and where its own levels pointed to a narrower gap. So a place that symmetry doesn't fix is usually taken from those bands, and is only rough.", "HSE06 with spin–orbit coupling isn't set up here for magnets.", "Spin–orbit coupling, which is left out, may change this gap.", "Coordinates of k are in the reciprocal axes of the conventional cell.", "The remaining notes are on the crystal's structure and ground state.", "Without a U, r²SCAN can turn an insulating oxide or halide with moments into a metal.", "The magnetic orders were compared without spin–orbit coupling, which is strong on Ru, and can change which is lowest.", "r²SCAN can give a metal moments that are too large, or that the real one lacks, and can choose the wrong order."], "caution": "Some of these results are doubtful; see the notes after them.", "structure": {"cell": {"a": 4.584, "c": 9.454}, "sites": [["Rh", "2a", 0, 0, 0], ["Sn", "2a", 0, 0, 0.3317], ["Ru", "2a", 0, 0, 0.6638], ["O", "4c", 0.1858, 0.1858, 0.8308], ["O", "4c", 0.1954, 0.1954, 0.5028], ["O", "4c", 0.1999, 0.1999, 0.1625]], "relaxed_in": "r²SCAN", "starting_structure": "a calculated one from the Alexandria database"}, "values": {"band_gap_eV": 1.2, "gap_type": "between opposite spins", "valence_top_at": "near k = (0.5, 0.32, 0.5)", "conduction_bottom_at": "R", "least_direct_gap_eV": 1.3, "least_direct_gap_at": "near k = (0.5, 0.17, 0.5)", "band_gap_with_spin_orbit_eV": null}, "ground_state": {"method": "r²SCAN", "program": "dft", "energy_above_hull_meV_per_atom": 73, "band_gap_eV": 0.0, "band_gap_with_spin_orbit_eV": 0.0, "magnetic_order": "ferrimagnetic"}, "notes_on_the_results": {"notes": ["The valence top is in the minority spin, and the conduction bottom in the other.", "HSE06 can hold up moments and open a false gap in a compound of a 4d or 5d metal that is really a metal, as many ruthenates and molybdates are.", "The structure was relaxed as a metal's, since r²SCAN leaves it no gap."]}, "run_times": {"this_property": ["HSE06 single point with band energies (18 atoms, 72 k-points, bands at 9 k-points, spin-polarised): 1.8 min on 16 vCPUs (AMD EPYC)."]}}